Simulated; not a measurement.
{"formula": "Sc3Ag9Zn2", "space_group": "Immm", "property": "orbital make-up of the electronic states", "method": {"name": "r²SCAN, with Löwdin's projections of the states", "program": "our DFT code", "known_error": "In our tests on 61 crystals, our DFT code and VASP agreed within 0.05 eV on a centre and 1 point on a share nine times in ten, but another choice of orbitals often changes a share by 10 to 60% of itself, and typically moves a centre by 0.1 eV, or by 0.3 for an early metal's d and 0.7 for a metal's p."}, "notes": ["Our DFT code projects the states on free atoms' orbitals, made orthogonal by Löwdin's method, and our own script averages over energy, so counts and shares are approximate.", "A shell's centre is the mean energy of the middle 80% of its filled states, over all its element's atoms, and its marks are the means around their 10% and 90% points. Its count includes its share of the bonds, so a formally empty shell has one too.", "In our tests against measurement (in arXiv:1505.05245 and arXiv:2007.11150), r²SCAN put the d states of Zn and Cd 1.6 to 3.2 eV too high.", "Energies are from the Fermi level, and states are counted down to −12 eV, or −17 for Sc 3d and Zn 3d. A shell may have gaps between its marks, so its centre is a mean and needn't be a level. Weight in a distant band can pull a mark far out, and the centre too.", "Densities of states are of both spins, and are converged to about 5%, except beside narrow peaks and in dips. Those at the Fermi level are averaged over about 0.1 eV, so beside a steep edge they take in its tail.", "The d shell of Sc is wide enough to take in part of the neighbours' states, so its weight in the filled states and at the Fermi level can be too high."], "caution": "Some of these results are doubtful; see the notes after them.", "structure": {"cell": {"a": 3.79, "b": 11.329, "c": 12.042}, "sites": [["Sc", "2a", 0, 0, 0], ["Sc", "4i", 0, 0, 0.2896], ["Ag", "2d", 0.5, 0, 0.5], ["Ag", "8l", 0, 0.2994, 0.1555], ["Ag", "8l", 0, 0.3764, 0.3727], ["Zn", "4h", 0, 0.1721, 0.5]], "relaxed_in": "r²SCAN", "starting_structure": "a guess, made by putting other elements into a known structure and scaling its cell"}, "values": {"filled_shells": {"Sc 3d": {"electrons_per_atom": 1.8, "centre_eV": -1.82, "lower_mark_eV": -5.7, "upper_mark_eV": -0.1}, "Ag 4d": {"electrons_per_atom": 9.8, "centre_eV": -5.17, "lower_mark_eV": -6.2, "upper_mark_eV": -4.1}, "Zn 3d": {"electrons_per_atom": 10.0, "centre_eV": -7.56, "lower_mark_eV": -7.7, "upper_mark_eV": -6.8}}, "states_at_the_fermi_level_per_eV_per_atom": 0.6, "mean_states_per_eV_per_atom_in_ranges_from_the_fermi_level": {"−1.5 to 0 eV": 0.41, "−0.3 to 0 eV": 0.57, "0 to 0.3 eV": 0.55, "0 to 1.5 eV": 0.68}, "shares_at_the_fermi_level_percent": {"Sc 3d": 51, "Ag 4d": 6, "the rest": 43}, "states_at_the_fermi_level_per_eV_per_atom_of_its_element": {"Sc 3d": 1.43, "Ag 4d": 0.053, "Zn 3d": 0.007}}, "ground_state": {"method": "r²SCAN", "program": "our DFT code", "energy_above_hull_meV_per_atom": 143, "magnetic_order": "none"}, "notes_on_the_results": {"notes": ["Within 1.5 eV of the Fermi level the density of states, per eV and atom and averaged over about 0.1 eV, is highest (0.86) at +0.80 eV. Within 1.5 eV of the Fermi level it is lowest (0.29) at the lower end of that range.", "The rest of the states lies in shells that aren't named, such as most elements' outer s, or in no orbital, as between the atoms. At the Fermi level it is so large that the named shells are a poor description. Most metals' empty p shells aren't projected on, so their neighbours' counts and shares take in part of that weight.", "The remaining notes are on the crystal's structure and ground state.", "The crystal's relaxation moved far from the starting structure."]}, "run_times": {"this_property": ["Our DFT code, r²SCAN single point with density of states (14 atoms, 10×10×10 k-mesh, 18×18×18 k-mesh for the density of states): 4.3 min on 16 vCPUs (Intel Xeon)."]}}